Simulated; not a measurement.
{"material": "amorphous Sm₀.₉Nb₀.₁O₁.₁₆N₀.₂₉ on GaN", "family": "amorphous insulators on GaN and silicon carbide", "design": {"channel": "GaN", "host": "Sm", "guest": "Nb", "share": 0.1, "nitrogen": 0.2}, "what": "one periodic stack of amorphous Sm₀.₉Nb₀.₁O₁.₁₆N₀.₂₉ and GaN(0001), with two interfaces", "formula": "Ga120Nb4Sm38H18N134O55", "method": "Quenched from the melt with the learned potential PET-MAD, and partly relaxed in r²SCAN (our DFT code) with the channel's inner planes held. The barriers use this stack's line-up, HSE06 edges for the channel, and dielectric-dependent PBE0 edges for the vibrating glass. The channel is two mirrored halves, whose backs are capped with hydrogen and face each other across a gap.", "check_against_measurements": {"summary": "Barriers for holes were compared with 18 photoemission values from three groups, mostly of simple oxides on GaN. A change of insulator within one group's values was 0.63 eV off, against 1.03 eV for predicting no change, but among the metal oxides alone it was hardly better than predicting no change. Barriers for electrons failed the same check (1.6 eV off, no better than no change), and oxynitrides, the interface's own dipole and the other properties are unchecked.", "properties": {"barrier for holes": {"bar": "missed, with an error in a change of 0.63 eV, where 0.5 was allowed and predicting no change gives 1.03", "least_change_taken_as_resolved": "0.65 eV"}}, "failed": {"barrier for electrons": "an error in a change of 1.63 eV, against a bar of 0.50 and 1.60 for predicting no change"}}, "known_limit": "Against 12 measured cases on GaN and SiC, ten of this method's conduction edges were within about 0.8 eV, as often high as low. MgO's was about 3 eV too low, and that of an oxide of Al and Ti 1.5 eV too high. So a change in the barrier for electrons between insulators was no better than predicting none. Where our DFT code holds a lanthanide's 4f shell in the core, it uses pslibrary's PAW files with an added f projector. That projector was set by agreement with VASP, so a repeat in VASP isn't wholly independent.", "caveats": ["The learned potential treated Sm as Y. DFT has Sm with its 4f shell in the core, so the edges leave out any 4f levels.", "By our own rule, a cell is partly crystallised if its cations' strongest Bragg peak is over half a perfect crystal's. Glassy ones have 0.15 to 0.4 of it, and some lie between.", "The hybrid's gaps of these glasses can miss those of real films by about 2 eV either way. Silica's is 9.9 eV against a measured 8.9 (Afanas'ev and Stesmans, 2000), and MgO's barriers on GaN are 2.3 eV for holes and 0.1 for electrons, against a measured 1.2 and 2.8 (Supardan and colleagues, 2019)."], "quench_ps": 14.1, "partly_crystallised": false, "strongest_bragg_peak_of_the_cations": 0.364, "barriers_ev": {"electrons": 1.058, "holes": -0.364}, "r2scan_gap_at_one_k_point_ev": 1.728, "largest_force_left_ev_angstrom": 0.155, "structure_from_learned_potential": {"lattice_angstrom": [[9.567, 5.524, 0.0], [-9.567, 5.524, 0.0], [0.0, 0.0, 48.179]], "sites_fractional": [["Ga", 0.9985, 0.5025, 0.5824], ["Ga", 0.1668, 0.8345, 0.588], ["Ga", 0.0013, 0.0017, 0.5841], ["Ga", 0.1613, 0.3303, 0.5831], ["Ga", 0.3229, 0.6577, 0.5864], ["Ga", 0.3405, 0.1757, 0.5856], ["Ga", 0.5008, 0.5109, 0.5805], ["Ga", 0.664, 0.8376, 0.5747], ["Ga", 0.492, 0.9978, 0.5824], ["Ga", 0.6645, 0.3385, 0.5728], ["Ga", 0.8324, 0.6722, 0.5808], ["Ga", 0.8232, 0.1787, 0.5823], ["N", 0.1662, 0.6707, 0.5704], ["N", 0.3282, 0.0026, 0.5703], ["N", 0.1682, 0.1672, 0.5701], ["N", 0.3269, 0.4991, 0.5691], ["N", 0.4918, 0.8289, 0.57], ["N", 0.4987, 0.3417, 0.568], ["N", 0.6682, 0.6738, 0.5666], ["N", 0.8326, 0.0085, 0.5708], ["N", 0.6555, 0.1659, 0.567], ["N", 0.8331, 0.5042, 0.5678], ["N", 0.0029, 0.8373, 0.5699], ["N", 0.9964, 0.3343, 0.569], ["Ga", 0.1676, 0.6687, 0.5297], ["Ga", 0.3308, 0.9998, 0.5297], ["Ga", 0.1675, 0.167, 0.5294], ["Ga", 0.3312, 0.5003, 0.5288], ["Ga", 0.4958, 0.8317, 0.5282], ["Ga", 0.4965, 0.3331, 0.5272], ["Ga", 0.6671, 0.666, 0.5266], ["Ga", 0.8362, 0.0029, 0.5282], ["Ga", 0.6652, 0.1643, 0.5268], ["Ga", 0.8362, 0.5026, 0.527], ["Ga", 0.0027, 0.835, 0.5294], ["Ga", 0.0007, 0.3342, 0.5286], ["N", 0.0, 0.5, 0.5152], ["N", 0.1667, 0.8333, 0.5152], ["N", 0.0, 0.0, 0.5152], ["N", 0.1667, 0.3333, 0.5152], ["N", 0.3333, 0.6667, 0.5152], ["N", 0.3333, 0.1667, 0.5152], ["N", 0.5, 0.5, 0.5152], ["N", 0.6667, 0.8333, 0.5152], ["N", 0.5, 0.0, 0.5152], ["N", 0.6667, 0.3333, 0.5152], ["N", 0.8333, 0.6667, 0.5152], ["N", 0.8333, 0.1667, 0.5152], ["Ga", 0.0, 0.5, 0.4745], ["Ga", 0.1667, 0.8333, 0.4745], ["Ga", 0.0, 0.0, 0.4745], ["Ga", 0.1667, 0.3333, 0.4745], ["Ga", 0.3333, 0.6667, 0.4745], ["Ga", 0.3333, 0.1667, 0.4745], ["Ga", 0.5, 0.5, 0.4745], ["Ga", 0.6667, 0.8333, 0.4745], ["Ga", 0.5, 0.0, 0.4745], ["Ga", 0.6667, 0.3333, 0.4745], ["Ga", 0.8333, 0.6667, 0.4745], ["Ga", 0.8333, 0.1667, 0.4745], ["N", 0.1667, 0.6667, 0.4613], ["N", 0.3333, 1.0, 0.4613], ["N", 0.1667, 0.1667, 0.4613], ["N", 0.3333, 0.5, 0.4613], ["N", 0.5, 0.8333, 0.4613], ["N", 0.5, 0.3333, 0.4613], ["N", 0.6667, 0.6667, 0.4613], ["N", 0.8333, 1.0, 0.4613], ["N", 0.6667, 0.1667, 0.4613], ["N", 0.8333, 0.5, 0.4613], ["N", 0.0, 0.8333, 0.4613], ["N", 1.0, 0.3333, 0.4613], ["Ga", 0.1667, 0.6667, 0.4206], ["Ga", 0.3333, 1.0, 0.4206], ["Ga", 0.1667, 0.1667, 0.4206], ["Ga", 0.3333, 0.5, 0.4206], ["Ga", 0.5, 0.8333, 0.4206], ["Ga", 0.5, 0.3333, 0.4206], ["Ga", 0.6667, 0.6667, 0.4206], ["Ga", 0.8333, 1.0, 0.4206], ["Ga", 0.6667, 0.1667, 0.4206], ["Ga", 0.8333, 0.5, 0.4206], ["Ga", 0.0, 0.8333, 0.4206], ["Ga", 1.0, 0.3333, 0.4206], ["N", 0.0, 0.5, 0.4074], ["N", 0.1667, 0.8333, 0.4074], ["N", 0.0, 0.0, 0.4074], ["N", 0.1667, 0.3333, 0.4074], ["N", 0.3333, 0.6667, 0.4074], ["N", 0.3333, 0.1667, 0.4074], ["N", 0.5, 0.5, 0.4074], ["N", 0.6667, 0.8333, 0.4074], ["N", 0.5, 0.0, 0.4074], ["N", 0.6667, 0.3333, 0.4074], ["N", 0.8333, 0.6667, 0.4074], ["N", 0.8333, 0.1667, 0.4074], ["Ga", 0.0, 0.5, 0.3667], ["Ga", 0.1667, 0.8333, 0.3667], ["Ga", 0.0, 0.0, 0.3667], ["Ga", 0.1667, 0.3333, 0.3667], ["Ga", 0.3333, 0.6667, 0.3667], ["Ga", 0.3333, 0.1667, 0.3667], ["Ga", 0.5, 0.5, 0.3667], ["Ga", 0.6667, 0.8333, 0.3667], ["Ga", 0.5, 0.0, 0.3667], ["Ga", 0.6667, 0.3333, 0.3667], ["Ga", 0.8333, 0.6667, 0.3667], ["Ga", 0.8333, 0.1667, 0.3667], ["N", 0.1667, 0.6667, 0.3534], ["N", 0.3333, 1.0, 0.3534], ["N", 0.1667, 0.1667, 0.3534], ["N", 0.3333, 0.5, 0.3534], ["N", 0.5, 0.8333, 0.3534], ["N", 0.5, 0.3333, 0.3534], ["N", 0.6667, 0.6667, 0.3534], ["N", 0.8333, 1.0, 0.3534], ["N", 0.6667, 0.1667, 0.3534], ["N", 0.8333, 0.5, 0.3534], ["N", 0.0, 0.8333, 0.3534], ["N", 1.0, 0.3333, 0.3534], ["H", 0.3333, 1.0, 0.3323], ["H", 0.1667, 0.1667, 0.3323], ["H", 0.3333, 0.5, 0.3323], ["H", 0.5, 0.8333, 0.3323], ["H", 0.6667, 0.6667, 0.3323], ["H", 0.6667, 0.1667, 0.3323], ["H", 0.8333, 0.5, 0.3323], ["H", 0.0, 0.8333, 0.3323], ["H", 1.0, 0.3333, 0.3323], ["Ga", 0.001, 0.4971, 0.0065], ["Ga", 0.1692, 0.8323, 0.996], ["Ga", 0.0128, 0.0011, 0.9947], ["Ga", 0.1709, 0.3321, 0.998], ["Ga", 0.3493, 0.6604, 0.0008], ["Ga", 0.3566, 0.1826, 0.9995], ["Ga", 0.5025, 0.5021, 0.0083], ["Ga", 0.6771, 0.8413, 0.9999], ["Ga", 0.4991, 0.9927, 0.9994], ["Ga", 0.6488, 0.32, 1.0], ["Ga", 0.8294, 0.6596, 0.9955], ["Ga", 0.8381, 0.1649, 0.9988], ["N", 0.1744, 0.6655, 0.0111], ["N", 0.3342, 0.9998, 0.0115], ["N", 0.1785, 0.1684, 0.0116], ["N", 0.3313, 0.492, 0.0156], ["N", 0.5057, 0.8333, 0.0142], ["N", 0.5049, 0.3408, 0.0184], ["N", 0.671, 0.6699, 0.0132], ["N", 0.8473, 0.004, 0.0129], ["N", 0.6669, 0.1612, 0.0124], ["N", 0.828, 0.4909, 0.0117], ["N", 0.0003, 0.8258, 0.0108], ["N", 0.0029, 0.3312, 0.0136], ["Ga", 0.1694, 0.6692, 0.0537], ["Ga", 0.3331, 1.0, 0.0529], ["Ga", 0.1678, 0.1662, 0.0524], ["Ga", 0.331, 0.4982, 0.0554], ["Ga", 0.5016, 0.8343, 0.0541], ["Ga", 0.4996, 0.3323, 0.057], ["Ga", 0.6696, 0.6695, 0.0543], ["Ga", 0.8365, 0.001, 0.053], ["Ga", 0.6671, 0.1655, 0.0532], ["Ga", 0.8304, 0.4993, 0.0537], ["Ga", 0.0002, 0.8334, 0.0518], ["Ga", 0.0001, 0.3309, 0.0543], ["N", 0.0, 0.5, 0.0672], ["N", 0.1667, 0.8333, 0.0672], ["N", 0.0, 0.0, 0.0672], ["N", 0.1667, 0.3333, 0.0672], ["N", 0.3333, 0.6667, 0.0672], ["N", 0.3333, 0.1667, 0.0672], ["N", 0.5, 0.5, 0.0672], ["N", 0.6667, 0.8333, 0.0672], ["N", 0.5, 0.0, 0.0672], ["N", 0.6667, 0.3333, 0.0672], ["N", 0.8333, 0.6667, 0.0672], ["N", 0.8333, 0.1667, 0.0672], ["Ga", 0.0, 0.5, 0.1078], ["Ga", 0.1667, 0.8333, 0.1078], ["Ga", 0.0, 0.0, 0.1078], ["Ga", 0.1667, 0.3333, 0.1078], ["Ga", 0.3333, 0.6667, 0.1078], ["Ga", 0.3333, 0.1667, 0.1078], ["Ga", 0.5, 0.5, 0.1078], ["Ga", 0.6667, 0.8333, 0.1078], ["Ga", 0.5, 0.0, 0.1078], ["Ga", 0.6667, 0.3333, 0.1078], ["Ga", 0.8333, 0.6667, 0.1078], ["Ga", 0.8333, 0.1667, 0.1078], ["N", 0.1667, 0.6667, 0.1211], ["N", 0.3333, 1.0, 0.1211], ["N", 0.1667, 0.1667, 0.1211], ["N", 0.3333, 0.5, 0.1211], ["N", 0.5, 0.8333, 0.1211], ["N", 0.5, 0.3333, 0.1211], ["N", 0.6667, 0.6667, 0.1211], ["N", 0.8333, 1.0, 0.1211], ["N", 0.6667, 0.1667, 0.1211], ["N", 0.8333, 0.5, 0.1211], ["N", 0.0, 0.8333, 0.1211], ["N", 1.0, 0.3333, 0.1211], ["Ga", 0.1667, 0.6667, 0.1617], ["Ga", 0.3333, 1.0, 0.1617], ["Ga", 0.1667, 0.1667, 0.1617], ["Ga", 0.3333, 0.5, 0.1617], ["Ga", 0.5, 0.8333, 0.1617], ["Ga", 0.5, 0.3333, 0.1617], ["Ga", 0.6667, 0.6667, 0.1617], ["Ga", 0.8333, 1.0, 0.1617], ["Ga", 0.6667, 0.1667, 0.1617], ["Ga", 0.8333, 0.5, 0.1617], ["Ga", 0.0, 0.8333, 0.1617], ["Ga", 1.0, 0.3333, 0.1617], ["N", 0.0, 0.5, 0.175], ["N", 0.1667, 0.8333, 0.175], ["N", 0.0, 0.0, 0.175], ["N", 0.1667, 0.3333, 0.175], ["N", 0.3333, 0.6667, 0.175], ["N", 0.3333, 0.1667, 0.175], ["N", 0.5, 0.5, 0.175], ["N", 0.6667, 0.8333, 0.175], ["N", 0.5, 0.0, 0.175], ["N", 0.6667, 0.3333, 0.175], ["N", 0.8333, 0.6667, 0.175], ["N", 0.8333, 0.1667, 0.175], ["Ga", 0.0, 0.5, 0.2156], ["Ga", 0.1667, 0.8333, 0.2156], ["Ga", 0.0, 0.0, 0.2156], ["Ga", 0.1667, 0.3333, 0.2156], ["Ga", 0.3333, 0.6667, 0.2156], ["Ga", 0.3333, 0.1667, 0.2156], ["Ga", 0.5, 0.5, 0.2156], ["Ga", 0.6667, 0.8333, 0.2156], ["Ga", 0.5, 0.0, 0.2156], ["Ga", 0.6667, 0.3333, 0.2156], ["Ga", 0.8333, 0.6667, 0.2156], ["Ga", 0.8333, 0.1667, 0.2156], ["N", 0.1667, 0.6667, 0.2289], ["N", 0.3333, 1.0, 0.2289], ["N", 0.1667, 0.1667, 0.2289], ["N", 0.3333, 0.5, 0.2289], ["N", 0.5, 0.8333, 0.2289], ["N", 0.5, 0.3333, 0.2289], ["N", 0.6667, 0.6667, 0.2289], ["N", 0.8333, 1.0, 0.2289], ["N", 0.6667, 0.1667, 0.2289], ["N", 0.8333, 0.5, 0.2289], ["N", 0.0, 0.8333, 0.2289], ["N", 1.0, 0.3333, 0.2289], ["H", 0.3333, 1.0, 0.2501], ["H", 0.1667, 0.1667, 0.2501], ["H", 0.3333, 0.5, 0.2501], ["H", 0.5, 0.8333, 0.2501], ["H", 0.6667, 0.6667, 0.2501], ["H", 0.6667, 0.1667, 0.2501], ["H", 0.8333, 0.5, 0.2501], ["H", 0.0, 0.8333, 0.2501], ["H", 1.0, 0.3333, 0.2501], ["Sm", 0.3692, 0.3358, 0.7582], ["O", 0.9797, 0.4988, 0.6198], ["O", 0.4065, 0.5046, 0.8607], ["O", 0.8145, 0.6715, 0.6178], ["O", 0.1206, 0.8391, 0.7257], ["Sm", 0.189, 0.0325, 0.6436], ["Sm", 0.8384, 0.9453, 0.8776], ["N", 0.7944, 0.6279, 0.9575], ["O", 0.3364, 0.1495, 0.9027], ["O", 0.6216, 0.8523, 0.8598], ["O", 0.6096, 0.1765, 0.9165], ["O", 0.0346, 0.4162, 0.7286], ["Sm", 0.5934, 0.0478, 0.7598], ["O", 0.2198, 0.6183, 0.9022], ["O", 0.0957, 0.2161, 0.7522], ["Sm", 0.3173, 0.7285, 0.9401], ["Sm", 0.0945, 0.2506, 0.7059], ["O", 0.4003, 0.0507, 0.6736], ["O", 0.3291, 0.4971, 0.7426], ["O", 0.8303, 0.5325, 0.7263], ["O", 0.8058, 0.8013, 0.9102], ["O", 0.6919, 0.3582, 0.6711], ["Sm", 0.6225, 0.6798, 0.9361], ["Sm", 0.8457, 0.3465, 0.7004], ["N", 0.9494, 0.4816, 0.7933], ["Sm", 0.9614, 0.6523, 0.6447], ["O", 0.2445, 0.426, 0.6792], ["Sm", 0.4889, 0.5032, 0.8177], ["O", 0.4745, 0.9562, 0.9605], ["O", 0.5238, 0.547, 0.6718], ["O", 0.5541, 0.3645, 0.8404], ["Sm", 0.9805, 0.81, 0.9348], ["Sm", 0.1196, 0.4244, 0.7687], ["Sm", 0.679, 0.7106, 0.6457], ["O", 0.3421, 0.1024, 0.7454], ["Sm", 0.4108, 0.694, 0.8739], ["O", 0.6881, 0.2542, 0.7884], ["Sm", 0.6341, 0.7317, 0.7616], ["O", 0.8863, 0.9953, 0.8325], ["O", 0.2018, 0.6855, 0.7654], ["Nb", 0.8729, 0.3251, 0.8148], ["N", 0.1687, 0.8344, 0.6284], ["Nb", 0.3417, 0.1208, 0.7048], ["N", 0.2805, 0.0857, 0.8421], ["N", 0.7715, 0.9998, 0.7745], ["Nb", 0.1954, 0.022, 0.8771], ["O", 0.8715, 0.8167, 0.7603], ["O", 0.0184, 0.5518, 0.6785], ["Sm", 0.768, 0.4713, 0.7693], ["Nb", 0.9429, 0.0213, 0.7628], ["Sm", 0.5019, 0.1564, 0.8221], ["N", 0.3841, 0.2113, 0.6244], ["Sm", 0.6863, 0.9529, 0.8211], ["O", 0.4934, 0.992, 0.6201], ["Sm", 0.4055, 0.0913, 0.9403], ["O", 0.8332, 0.6968, 0.6749], ["N", 0.5814, 0.4974, 0.7751], ["O", 0.8361, 0.113, 0.9026], ["O", 0.9965, 0.0065, 0.6227], ["Sm", 0.6665, 0.0093, 0.936], ["O", 0.5488, 0.8495, 0.7359], ["Sm", 0.3653, 0.8272, 0.6492], ["Sm", 0.0643, 0.6097, 0.8761], ["Sm", 0.6527, 0.4957, 0.6978], ["O", 0.1799, 0.818, 0.9571], ["Sm", 0.2039, 0.9134, 0.7685], ["O", 0.6945, 0.8625, 0.9626], ["Sm", 0.8581, 0.0823, 0.6417], ["N", 0.0453, 0.012, 0.9562], ["O", 0.2902, 0.3519, 0.8], ["O", 0.5151, 0.5556, 0.6168], ["Sm", 0.9077, 0.7952, 0.7155], ["O", 0.2532, 0.6969, 0.8453], ["N", 0.0788, 0.0964, 0.876], ["O", 0.1618, 0.3469, 0.9611], ["O", 0.8661, 0.4597, 0.9031], ["N", 0.927, 0.2242, 0.6773], ["Sm", 0.0247, 0.1801, 0.9366], ["O", 0.9944, 0.2618, 0.8039], ["Sm", 0.3639, 0.3969, 0.6432], ["O", 0.1567, 0.3246, 0.6214], ["Sm", 0.7101, 0.9783, 0.7039], ["O", 0.3017, 0.6389, 0.6249], ["Sm", 0.7044, 0.419, 0.9349], ["O", 0.7808, 0.1945, 0.6185], ["N", 0.1847, 0.1053, 0.6889], ["Sm", 0.7763, 0.2541, 0.8831], ["O", 0.8448, 0.1696, 0.9607], ["O", 0.5225, 0.7237, 0.803], ["N", 0.4143, 0.9646, 0.7925], ["O", 0.5108, 0.795, 0.9154], ["O", 0.3174, 0.7255, 0.6908], ["Sm", 0.4255, 0.6178, 0.7043], ["Sm", 0.3313, 0.7435, 0.8029], ["O", 0.6883, 0.1522, 0.8396], ["Sm", 0.5724, 0.1916, 0.6415], ["N", 0.5181, 0.2601, 0.9684], ["Sm", 0.4498, 0.3555, 0.8794], ["O", 0.934, 0.4011, 0.8512], ["O", 0.6815, 0.1512, 0.7207], ["O", 0.0942, 0.8236, 0.8904], ["O", 0.6594, 0.6875, 0.7184], ["N", 0.6669, 0.8988, 0.6604], ["O", 0.9141, 0.003, 0.7212], ["Sm", 0.1372, 0.6515, 0.7183], ["O", 0.5698, 0.4752, 0.9138], ["Sm", 0.1113, 0.1477, 0.8252], ["Sm", 0.0957, 0.4442, 0.6496], ["O", 0.4027, 0.6381, 0.9658], ["O", 0.4448, 0.3158, 0.7111], ["O", 0.0896, 0.021, 0.7872]]}, "structure_after_r2scan": {"lattice_angstrom": [[9.567, 5.524, 0.0], [-9.567, 5.524, 0.0], [0.0, 0.0, 48.179]], "sites_fractional": [["Ga", 0.0021, 0.5042, 0.58], ["Ga", 0.1683, 0.8351, 0.5872], ["Ga", 0.9926, 0.9976, 0.5834], ["Ga", 0.1594, 0.3263, 0.5808], ["Ga", 0.3235, 0.6544, 0.5851], ["Ga", 0.3329, 0.1701, 0.5861], ["Ga", 0.5039, 0.5087, 0.5806], ["Ga", 0.6626, 0.8332, 0.5747], ["Ga", 0.4984, 0.0013, 0.5837], ["Ga", 0.6676, 0.3376, 0.5744], ["Ga", 0.832, 0.667, 0.5819], ["Ga", 0.833, 0.1829, 0.5812], ["N", 0.1701, 0.6726, 0.5691], ["N", 0.3337, 0.0037, 0.5707], ["N", 0.1632, 0.1601, 0.5693], ["N", 0.3295, 0.4955, 0.5685], ["N", 0.4924, 0.8295, 0.5701], ["N", 0.499, 0.3371, 0.5691], ["N", 0.6702, 0.6718, 0.5666], ["N", 0.8286, 0.007, 0.5694], ["N", 0.6606, 0.1666, 0.5675], ["N", 0.8335, 0.5027, 0.567], ["N", 0.9998, 0.8344, 0.5699], ["N", 0.0005, 0.3371, 0.5669], ["Ga", 0.1682, 0.6693, 0.5292], ["Ga", 0.332, 0.0002, 0.5302], ["Ga", 0.1668, 0.1654, 0.5291], ["Ga", 0.3318, 0.4999, 0.5286], ["Ga", 0.4958, 0.8323, 0.5285], ["Ga", 0.4969, 0.3326, 0.5281], ["Ga", 0.6677, 0.666, 0.5269], ["Ga", 0.8354, 0.0025, 0.528], ["Ga", 0.6654, 0.1647, 0.5274], ["Ga", 0.8353, 0.502, 0.527], ["Ga", 0.0017, 0.834, 0.5296], ["Ga", 0.0009, 0.3344, 0.5275], ["N", 0.0, 0.5, 0.5152], ["N", 0.1667, 0.8333, 0.5152], ["N", 0.0, 0.0, 0.5152], ["N", 0.1667, 0.3333, 0.5152], ["N", 0.3333, 0.6667, 0.5152], ["N", 0.3333, 0.1667, 0.5152], ["N", 0.5, 0.5, 0.5152], ["N", 0.6667, 0.8333, 0.5152], ["N", 0.5, 0.0, 0.5152], ["N", 0.6667, 0.3333, 0.5152], ["N", 0.8333, 0.6667, 0.5152], ["N", 0.8333, 0.1667, 0.5152], ["Ga", 0.0, 0.5, 0.4745], ["Ga", 0.1667, 0.8333, 0.4745], ["Ga", 0.0, 0.0, 0.4745], ["Ga", 0.1667, 0.3333, 0.4745], ["Ga", 0.3333, 0.6667, 0.4745], ["Ga", 0.3333, 0.1667, 0.4745], ["Ga", 0.5, 0.5, 0.4745], ["Ga", 0.6667, 0.8333, 0.4745], ["Ga", 0.5, 0.0, 0.4745], ["Ga", 0.6667, 0.3333, 0.4745], ["Ga", 0.8333, 0.6667, 0.4745], ["Ga", 0.8333, 0.1667, 0.4745], ["N", 0.1667, 0.6667, 0.4613], ["N", 0.3333, 1.0, 0.4613], ["N", 0.1667, 0.1667, 0.4613], ["N", 0.3333, 0.5, 0.4613], ["N", 0.5, 0.8333, 0.4613], ["N", 0.5, 0.3333, 0.4613], ["N", 0.6667, 0.6667, 0.4613], ["N", 0.8333, 1.0, 0.4613], ["N", 0.6667, 0.1667, 0.4613], ["N", 0.8333, 0.5, 0.4613], ["N", 0.0, 0.8333, 0.4613], ["N", 1.0, 0.3333, 0.4613], ["Ga", 0.1667, 0.6667, 0.4206], ["Ga", 0.3333, 1.0, 0.4206], ["Ga", 0.1667, 0.1667, 0.4206], ["Ga", 0.3333, 0.5, 0.4206], ["Ga", 0.5, 0.8333, 0.4206], ["Ga", 0.5, 0.3333, 0.4206], ["Ga", 0.6667, 0.6667, 0.4206], ["Ga", 0.8333, 1.0, 0.4206], ["Ga", 0.6667, 0.1667, 0.4206], ["Ga", 0.8333, 0.5, 0.4206], ["Ga", 0.0, 0.8333, 0.4206], ["Ga", 1.0, 0.3333, 0.4206], ["N", 0.0, 0.5, 0.4074], ["N", 0.1667, 0.8333, 0.4074], ["N", 0.0, 0.0, 0.4074], ["N", 0.1667, 0.3333, 0.4074], ["N", 0.3333, 0.6667, 0.4074], ["N", 0.3333, 0.1667, 0.4074], ["N", 0.5, 0.5, 0.4074], ["N", 0.6667, 0.8333, 0.4074], ["N", 0.5, 0.0, 0.4074], ["N", 0.6667, 0.3333, 0.4074], ["N", 0.8333, 0.6667, 0.4074], ["N", 0.8333, 0.1667, 0.4074], ["Ga", 0.0, 0.5, 0.3667], ["Ga", 0.1667, 0.8333, 0.3667], ["Ga", 0.0, 0.0, 0.3667], ["Ga", 0.1667, 0.3333, 0.3667], ["Ga", 0.3333, 0.6667, 0.3667], ["Ga", 0.3333, 0.1667, 0.3667], ["Ga", 0.5, 0.5, 0.3667], ["Ga", 0.6667, 0.8333, 0.3667], ["Ga", 0.5, 0.0, 0.3667], ["Ga", 0.6667, 0.3333, 0.3667], ["Ga", 0.8333, 0.6667, 0.3667], ["Ga", 0.8333, 0.1667, 0.3667], ["N", 0.1667, 0.6667, 0.3534], ["N", 0.3333, 1.0, 0.3534], ["N", 0.1667, 0.1667, 0.3534], ["N", 0.3333, 0.5, 0.3534], ["N", 0.5, 0.8333, 0.3534], ["N", 0.5, 0.3333, 0.3534], ["N", 0.6667, 0.6667, 0.3534], ["N", 0.8333, 1.0, 0.3534], ["N", 0.6667, 0.1667, 0.3534], ["N", 0.8333, 0.5, 0.3534], ["N", 0.0, 0.8333, 0.3534], ["N", 1.0, 0.3333, 0.3534], ["H", 0.3333, 1.0, 0.3323], ["H", 0.1667, 0.1667, 0.3323], ["H", 0.3333, 0.5, 0.3323], ["H", 0.5, 0.8333, 0.3323], ["H", 0.6667, 0.6667, 0.3323], ["H", 0.6667, 0.1667, 0.3323], ["H", 0.8333, 0.5, 0.3323], ["H", 0.0, 0.8333, 0.3323], ["H", 1.0, 0.3333, 0.3323], ["Ga", 0.9988, 0.4945, 0.0065], ["Ga", 0.1679, 0.8285, 0.9969], ["Ga", 0.011, 0.0027, 0.9948], ["Ga", 0.1673, 0.3389, 0.9982], ["Ga", 0.3553, 0.6606, 0.0053], ["Ga", 0.3538, 0.1823, 0.9995], ["Ga", 0.4933, 0.5101, 0.0038], ["Ga", 0.6793, 0.8376, 0.0009], ["Ga", 0.497, 0.9906, 0.0007], ["Ga", 0.6424, 0.3172, 0.0013], ["Ga", 0.8259, 0.6546, 0.9971], ["Ga", 0.8329, 0.1625, 0.9991], ["N", 0.1754, 0.6626, 0.0111], ["N", 0.3309, 0.9978, 0.0122], ["N", 0.1763, 0.1726, 0.0108], ["N", 0.3224, 0.4872, 0.0182], ["N", 0.5097, 0.8339, 0.0155], ["N", 0.5008, 0.3489, 0.0171], ["N", 0.6697, 0.6672, 0.0142], ["N", 0.8468, 0.005, 0.0133], ["N", 0.6638, 0.1598, 0.0132], ["N", 0.8267, 0.4875, 0.0128], ["N", 0.9997, 0.8258, 0.0108], ["N", 0.9977, 0.328, 0.0138], ["Ga", 0.1689, 0.6685, 0.054], ["Ga", 0.3324, 0.9999, 0.053], ["Ga", 0.1679, 0.1674, 0.052], ["Ga", 0.3316, 0.4969, 0.0566], ["Ga", 0.503, 0.8352, 0.0551], ["Ga", 0.4992, 0.3347, 0.0558], ["Ga", 0.6678, 0.6672, 0.0541], ["Ga", 0.8364, 0.001, 0.0531], ["Ga", 0.6671, 0.1656, 0.0536], ["Ga", 0.8302, 0.4989, 0.0539], ["Ga", 0.9995, 0.8333, 0.0519], ["Ga", 1.0, 0.3304, 0.0543], ["N", 0.0, 0.5, 0.0672], ["N", 0.1667, 0.8333, 0.0672], ["N", 0.0, 0.0, 0.0672], ["N", 0.1667, 0.3333, 0.0672], ["N", 0.3333, 0.6667, 0.0672], ["N", 0.3333, 0.1667, 0.0672], ["N", 0.5, 0.5, 0.0672], ["N", 0.6667, 0.8333, 0.0672], ["N", 0.5, 0.0, 0.0672], ["N", 0.6667, 0.3333, 0.0672], ["N", 0.8333, 0.6667, 0.0672], ["N", 0.8333, 0.1667, 0.0672], ["Ga", 0.0, 0.5, 0.1078], ["Ga", 0.1667, 0.8333, 0.1078], ["Ga", 0.0, 0.0, 0.1078], ["Ga", 0.1667, 0.3333, 0.1078], ["Ga", 0.3333, 0.6667, 0.1078], ["Ga", 0.3333, 0.1667, 0.1078], ["Ga", 0.5, 0.5, 0.1078], ["Ga", 0.6667, 0.8333, 0.1078], ["Ga", 0.5, 0.0, 0.1078], ["Ga", 0.6667, 0.3333, 0.1078], ["Ga", 0.8333, 0.6667, 0.1078], ["Ga", 0.8333, 0.1667, 0.1078], ["N", 0.1667, 0.6667, 0.1211], ["N", 0.3333, 1.0, 0.1211], ["N", 0.1667, 0.1667, 0.1211], ["N", 0.3333, 0.5, 0.1211], ["N", 0.5, 0.8333, 0.1211], ["N", 0.5, 0.3333, 0.1211], ["N", 0.6667, 0.6667, 0.1211], ["N", 0.8333, 1.0, 0.1211], ["N", 0.6667, 0.1667, 0.1211], ["N", 0.8333, 0.5, 0.1211], ["N", 0.0, 0.8333, 0.1211], ["N", 1.0, 0.3333, 0.1211], ["Ga", 0.1667, 0.6667, 0.1617], ["Ga", 0.3333, 1.0, 0.1617], ["Ga", 0.1667, 0.1667, 0.1617], ["Ga", 0.3333, 0.5, 0.1617], ["Ga", 0.5, 0.8333, 0.1617], ["Ga", 0.5, 0.3333, 0.1617], ["Ga", 0.6667, 0.6667, 0.1617], ["Ga", 0.8333, 1.0, 0.1617], ["Ga", 0.6667, 0.1667, 0.1617], ["Ga", 0.8333, 0.5, 0.1617], ["Ga", 0.0, 0.8333, 0.1617], ["Ga", 1.0, 0.3333, 0.1617], ["N", 0.0, 0.5, 0.175], ["N", 0.1667, 0.8333, 0.175], ["N", 0.0, 0.0, 0.175], ["N", 0.1667, 0.3333, 0.175], ["N", 0.3333, 0.6667, 0.175], ["N", 0.3333, 0.1667, 0.175], ["N", 0.5, 0.5, 0.175], ["N", 0.6667, 0.8333, 0.175], ["N", 0.5, 0.0, 0.175], ["N", 0.6667, 0.3333, 0.175], ["N", 0.8333, 0.6667, 0.175], ["N", 0.8333, 0.1667, 0.175], ["Ga", 0.0, 0.5, 0.2156], ["Ga", 0.1667, 0.8333, 0.2156], ["Ga", 0.0, 0.0, 0.2156], ["Ga", 0.1667, 0.3333, 0.2156], ["Ga", 0.3333, 0.6667, 0.2156], ["Ga", 0.3333, 0.1667, 0.2156], ["Ga", 0.5, 0.5, 0.2156], ["Ga", 0.6667, 0.8333, 0.2156], ["Ga", 0.5, 0.0, 0.2156], ["Ga", 0.6667, 0.3333, 0.2156], ["Ga", 0.8333, 0.6667, 0.2156], ["Ga", 0.8333, 0.1667, 0.2156], ["N", 0.1667, 0.6667, 0.2289], ["N", 0.3333, 1.0, 0.2289], ["N", 0.1667, 0.1667, 0.2289], ["N", 0.3333, 0.5, 0.2289], ["N", 0.5, 0.8333, 0.2289], ["N", 0.5, 0.3333, 0.2289], ["N", 0.6667, 0.6667, 0.2289], ["N", 0.8333, 1.0, 0.2289], ["N", 0.6667, 0.1667, 0.2289], ["N", 0.8333, 0.5, 0.2289], ["N", 0.0, 0.8333, 0.2289], ["N", 1.0, 0.3333, 0.2289], ["H", 0.3333, 1.0, 0.2501], ["H", 0.1667, 0.1667, 0.2501], ["H", 0.3333, 0.5, 0.2501], ["H", 0.5, 0.8333, 0.2501], ["H", 0.6667, 0.6667, 0.2501], ["H", 0.6667, 0.1667, 0.2501], ["H", 0.8333, 0.5, 0.2501], ["H", 0.0, 0.8333, 0.2501], ["H", 1.0, 0.3333, 0.2501], ["Sm", 0.3251, 0.289, 0.7601], ["O", 0.99, 0.5074, 0.6167], ["O", 0.3941, 0.4849, 0.8626], ["O", 0.8003, 0.6351, 0.6184], ["O", 0.1389, 0.8487, 0.726], ["Sm", 0.1437, 0.0142, 0.6455], ["Sm", 0.8295, 0.9221, 0.8784], ["N", 0.7956, 0.6089, 0.9595], ["O", 0.3181, 0.1251, 0.9046], ["O", 0.6059, 0.8578, 0.8648], ["O", 0.5852, 0.1409, 0.9177], ["O", 0.9923, 0.3821, 0.7304], ["Sm", 0.5468, 0.0202, 0.7591], ["O", 0.19, 0.5874, 0.905], ["O", 0.0743, 0.1965, 0.7542], ["Sm", 0.276, 0.6482, 0.9462], ["Sm", 0.071, 0.2298, 0.7071], ["O", 0.3574, 0.0224, 0.6754], ["O", 0.2886, 0.4546, 0.7388], ["O", 0.8263, 0.5345, 0.7268], ["O", 0.7881, 0.7755, 0.9116], ["O", 0.6589, 0.3587, 0.6748], ["Sm", 0.6099, 0.6435, 0.9394], ["Sm", 0.8051, 0.3147, 0.7015], ["N", 0.9337, 0.4796, 0.8005], ["Sm", 0.9718, 0.6528, 0.6449], ["O", 0.2045, 0.4035, 0.6767], ["Sm", 0.4751, 0.4901, 0.8179], ["O", 0.4661, 0.9289, 0.9641], ["O", 0.4996, 0.5156, 0.6749], ["O", 0.5606, 0.3636, 0.8401], ["Sm", 0.9743, 0.8023, 0.9363], ["Sm", 0.0979, 0.4062, 0.7707], ["Sm", 0.6735, 0.6852, 0.6506], ["O", 0.3382, 0.0729, 0.7513], ["Sm", 0.394, 0.6753, 0.877], ["O", 0.675, 0.2416, 0.7872], ["Sm", 0.6208, 0.7194, 0.7616], ["O", 0.8701, 0.9713, 0.832], ["O", 0.1681, 0.6539, 0.7655], ["Nb", 0.8492, 0.3071, 0.8165], ["N", 0.1741, 0.8421, 0.6264], ["Nb", 0.2816, 0.0514, 0.7091], ["N", 0.272, 0.0916, 0.8441], ["N", 0.7405, 0.9738, 0.7736], ["Nb", 0.1801, 0.0126, 0.8782], ["O", 0.8699, 0.8078, 0.7637], ["O", 0.9805, 0.5097, 0.6777], ["Sm", 0.7628, 0.4694, 0.7716], ["Nb", 0.921, 0.0075, 0.7662], ["Sm", 0.4816, 0.1445, 0.8211], ["N", 0.3507, 0.201, 0.6251], ["Sm", 0.6651, 0.9398, 0.8219], ["O", 0.5303, 0.0111, 0.6215], ["Sm", 0.378, 0.053, 0.9431], ["O", 0.8909, 0.7721, 0.6701], ["N", 0.5545, 0.4717, 0.7717], ["O", 0.8299, 0.0929, 0.9046], ["O", 0.9505, 0.9819, 0.6209], ["Sm", 0.6494, 0.9741, 0.9367], ["O", 0.5044, 0.8105, 0.7373], ["Sm", 0.3686, 0.8129, 0.6488], ["Sm", 0.0378, 0.5854, 0.876], ["Sm", 0.5957, 0.454, 0.7083], ["O", 0.1772, 0.804, 0.9582], ["Sm", 0.1753, 0.8877, 0.774], ["O", 0.707, 0.8499, 0.9639], ["Sm", 0.7828, 0.0309, 0.6392], ["N", 0.0496, 0.0204, 0.9563], ["O", 0.2606, 0.3597, 0.8012], ["O", 0.5231, 0.5577, 0.6165], ["Sm", 0.9135, 0.8055, 0.7146], ["O", 0.2332, 0.676, 0.8479], ["N", 0.069, 0.0938, 0.879], ["O", 0.1561, 0.3903, 0.9616], ["O", 0.8485, 0.4296, 0.903], ["N", 0.8725, 0.1705, 0.6775], ["Sm", 0.0235, 0.189, 0.9357], ["O", 0.9532, 0.2295, 0.8022], ["Sm", 0.3397, 0.4053, 0.6403], ["O", 0.1344, 0.302, 0.618], ["Sm", 0.6821, 0.9469, 0.7053], ["O", 0.3084, 0.6258, 0.6227], ["Sm", 0.6993, 0.3856, 0.9381], ["O", 0.8215, 0.2207, 0.6176], ["N", 0.1293, 0.0503, 0.6942], ["Sm", 0.753, 0.2191, 0.8837], ["O", 0.8351, 0.1653, 0.9609], ["O", 0.5123, 0.7085, 0.8057], ["N", 0.3872, 0.93, 0.7968], ["O", 0.4747, 0.7423, 0.9212], ["O", 0.2801, 0.7084, 0.6898], ["Sm", 0.395, 0.6047, 0.7038], ["Sm", 0.3034, 0.7059, 0.8045], ["O", 0.6679, 0.1423, 0.8392], ["Sm", 0.5228, 0.1826, 0.647], ["N", 0.5061, 0.2369, 0.9701], ["Sm", 0.4446, 0.3325, 0.8799], ["O", 0.9275, 0.3638, 0.8529], ["O", 0.6251, 0.1121, 0.7176], ["O", 0.0701, 0.8119, 0.8888], ["O", 0.6601, 0.6923, 0.7156], ["N", 0.6014, 0.8456, 0.6629], ["O", 0.8904, 0.9921, 0.7254], ["Sm", 0.0975, 0.6207, 0.7183], ["O", 0.5638, 0.443, 0.9162], ["Sm", 0.0965, 0.1519, 0.8284], ["Sm", 0.0207, 0.3733, 0.6464], ["O", 0.4375, 0.6065, 0.9733], ["O", 0.3849, 0.2552, 0.714], ["O", 0.0882, 0.0272, 0.7896]]}, "definitions": "The barrier for holes is the channel's valence edge less the insulator's, and that for electrons is the insulator's conduction edge less the channel's. By our own rule, the glass's valence edge passes over one filled level for every 20 anions, which in oxides usually puts it 0.2 to 0.7 eV under the highest, and with nitrogen can put it further. Its conduction edge passes over up to as many empty levels that are spread over fewer than ten atoms.", "run_times": ["r²SCAN and HSE06 on the channel's crystal in our DFT code (4 atoms): 11 s on 16 vCPUs (Intel Xeon).", "melt, quench and vibrations of the glass with PET-MAD, 6 runs (98 atoms): 893 to 1,673 s each on 4 vCPUs (Intel Xeon).", "r²SCAN relaxation of the glass in our DFT code, 6 runs (98 atoms): 257 to 866 s each on 16 vCPUs (AMD EPYC, Intel Xeon).", "levels of the glass in our DFT code, once with HSE06 and twice with dielectric-dependent PBE0, 6 runs (98 atoms): 407 to 1,509 s each on 16 vCPUs (Intel Xeon).", "melt and quench of the insulator on the channel with PET-MAD, 10 runs (279 atoms): 781 to 1,547 s each on 16 vCPUs (AMD EPYC, Intel Xeon).", "r²SCAN relaxation of the stack in our DFT code, 10 runs (369 atoms): 558 to 919 s each on 16 vCPUs (AMD EPYC, Intel Xeon)."]}